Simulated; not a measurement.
{"formula": "Cs2AgBiBr6", "space_group": "Fm-3m", "property": "the phonon spectrum, its stability, and the vibrational entropy and zero-point energy", "method": {"name": "harmonic phonons, starting from the crystal as relaxed in r²SCAN+rVV10", "program": "dft", "settings": {"functional": "PBEsol"}, "run_in": "PBEsol", "as_run": ["The crystal was first relaxed again in that method, from 35.46 to 35.01 Å³ per atom.", "The LO–TO splitting is from Born charges and ε∞ found by perturbation theory with PBEsol."], "by_quantity": ["highest phonon at Γ without LO–TO splitting: PBEsol, harmonic, on the crystal relaxed again in that"], "in_general": "Force constants come from frozen waves, after relaxing the crystal again if the functional is another, and the LO–TO splitting from Born charges. Anharmonicity is left out, so a structure that heat keeps stable can have imaginary modes. Soft modes depend strongly on the cell, and therefore on the functional. Nine in ten simple crystals' entropies lie within 6% of measured ones (76 tests; CRC Handbook; Robie and Hemingway, 1995). The DFT code gives the forces and Born charges. Our own scripts find the force constants and frequencies at the calculated wavevectors. phonopy interpolates between them, and the scripts sum over its modes."}, "notes": ["Harmonic phonons with PBEsol, by frozen waves at 6 distinct wavevectors, interpolated by phonopy from a superlattice that is at least 22 Å across. The crystal was first relaxed again in that method, from 35.46 to 35.01 Å³ per atom. The LO–TO splitting is from Born charges and ε∞ found by perturbation theory with PBEsol.", "Dispersion: every mode's frequency in cm⁻¹ along three lines from Γ, in the reciprocal axes of the conventional cell, up to the wave that doubles the primitive cell. A point with * is interpolated. At ζ = 0 the modes have the field of a long wave along that line."], "caution": "Some of these results are doubtful; see the notes after them.", "structure": {"cell": {"a": 11.236}, "sites": [["Cs", "8c", 0.25, 0.25, 0.25], ["Ag", "4a", 0, 0, 0], ["Bi", "4b", 0.5, 0.5, 0.5], ["Br", "24e", 0.2472, 0, 0]], "relaxed_in": "r²SCAN+rVV10", "starting_structure": "a calculated one from the Materials Project"}, "values": {"has_no_imaginary_phonon_by_PBEsol": false, "lowest_optical_phonon_at_Γ_(negative_if_imaginary)_by_PBEsol_in_cm⁻¹": -18, "highest_phonon_at_Γ_without_the_LO_shift_by_PBEsol_in_cm⁻¹": 175, "lowest_phonon_among_the_waves_that_double_the_cell_(negative_if_imaginary)_by_PBEsol_in_cm⁻¹": -15, "most_imaginary_phonon_(negative_or_0_if_there_is_none)_by_PBEsol_in_cm⁻¹": -18, "top_of_the_phonon_spectrum_by_PBEsol_in_cm⁻¹": 181, "mean_phonon_frequency_by_PBEsol_in_cm⁻¹": null, "ratio_of_the_lowest_phonon_gap's_upper_edge_to_its_lower_(1_if_there_is_no_gap)_by_PBEsol": null, "zero-point_energy_by_PBEsol_in_meV_per_atom": null, "vibrational_entropy_at_298_K_by_PBEsol_in_J/(K·mol_of_atoms)": null, "harmonic_heat_capacity_at_298_K_by_PBEsol_in_J/(K·mol_of_atoms)": null}, "notes_on_the_results": {"notes": ["Structure in PBEsol: {\"group\": \"Fm-3m\", \"cell\": {\"a\": 11.188}, \"sites\": [[\"Cs\", \"8c\", 0.25, 0.25, 0.25], [\"Ag\", \"4a\", 0, 0, 0], [\"Bi\", \"4b\", 0.5, 0.5, 0.5], [\"Br\", \"24e\", 0.2461, 0, 0]]} Neighbours: Cs has 12 Br at 3.96 Å [CsBr₁₂ cuboctahedron]. Ag has 6 Br at 2.75 Å [AgBr₆ octahedron]. Bi has 6 Br at 2.84 Å [BiBr₆ octahedron]. Br has 1 Ag at 2.75 Å, 1 Bi at 2.84 Å (Ag–Br–Bi 180°) and 4 Cs at 3.96 Å.", "Stability: there are imaginary modes at 3 of the 6 wavevectors that were calculated. The lowest mode is 18i cm⁻¹ at Γ. It has 100% of its kinetic energy on Br. Br moves furthest. So the crystal would distort at 0 K, unless zero-point motion prevents it. Heat can make such a structure stable, which harmonic phonons can't show.", "At Γ the optical modes are at 18i (×3), 31 (×3), 31 (×3), 38 (×3), 50 (×3), 63 (×3), 101 (×3), 133 (×2), 145 (×3) and 175 cm⁻¹. That is without the field of a longitudinal wave, with which the highest is 176 cm⁻¹. The whole spectrum's top is 181 cm⁻¹.", "On the zone's boundary, where a wave doubles the cell, the lowest mode at each point is 15i cm⁻¹ at X and 22 cm⁻¹ at L.", "The following don't count as values, since they need every mode to be real. With every imaginary mode, which is 1.8% of all, taken as a real one of the same size, the sums over the zone give a mean frequency of 66 cm⁻¹, a zero-point energy of 12.3 meV per atom, and at 298 K an entropy of 59.9 and a heat capacity of 24.6 J/(K·mol of atoms). The lowest gap in the spectrum runs from 101 to 111 cm⁻¹.", "Along (ζ, 0, 0), ζ = 0: 18i (×3), 0 (×3), 31 (×5), 35, 38 (×3), 50 (×2), 60, 63 (×3), 101 (×3), 133 (×2), 145 (×2), 175, 176; ζ = 1/2: 17i, 16 (×2), 17 (×2), 29, 30 (×2), 32 (×2), 32, 40 (×2), 40, 50 (×2), 50, 58 (×2), 65, 69, 77, 101 (×2), 134, 140, 145 (×2), 167, 174; ζ = 1: 15i, 25 (×2), 26 (×2), 27, 32 (×2), 38, 39 (×2), 41 (×2), 42, 45, 49 (×2), 50 (×2), 53, 67, 101 (×2), 101, 134, 144, 144 (×2), 155, 168.", "Along (ζ, ζ, 0), ζ = 0: as above; ζ = 1/2: 16, 19, 22, 23, 24, 29, 29, 31, 32, 32, 34, 39, 41, 44, 49, 50, 58, 59, 60, 62, 75, 76, 78, 101, 111, 137, 144, 155, 169, 176; ζ = 1: 15i, 25 (×2), 26 (×2), 27, 32 (×2), 38, 39 (×2), 41 (×2), 42, 45, 49 (×2), 50 (×2), 53, 67, 101 (×2), 101, 134, 144, 144 (×2), 155, 168.", "Along (ζ, ζ, ζ), ζ = 0: as above; ζ = 1/4*: 6i, 4 (×2), 16 (×2), 29, 30 (×2), 31, 35 (×2), 35, 40, 42 (×2), 53 (×2), 61 (×2), 63, 66, 91 (×2), 95, 126 (×2), 149 (×2), 173, 180; ζ = 1/2: 22, 22 (×2), 24 (×2), 27, 30, 30 (×2), 31 (×2), 35, 49 (×2), 51, 56 (×2), 61 (×2), 62, 76 (×2), 79, 81, 111 (×2), 155 (×2), 171, 181."], "on_the_method": {"caveats": ["Stability: there are imaginary modes at 3 of the 6 wavevectors that were calculated.", "The following don't count as values, since they need every mode to be real. With every imaginary mode, which is 1.8% of all, taken as a real one of the same size, the sums over the zone give a mean frequency of 66 cm⁻¹, a zero-point energy of 12.3 meV per atom, and at 298 K an entropy of 59.9 and a heat capacity of 24.6 J/(K·mol of atoms)."]}}, "run_times": {"this_calculation": ["PBEsol single point, 14 runs: from 5 s (10 atoms, 3×3×3 k-mesh) to 80 s (20 atoms, 32 k-points) on 4 vCPUs (Intel Xeon), summing to 12 min.", "PBEsol single point, 12 runs (40 atoms, 16 k-points): 21 to 56 s each on 16 vCPUs (Intel Xeon), summing to 6.2 min.", "PBEsol relaxation, 2 runs (10 atoms): 14 s (5×5×5 k-mesh, 2 steps) and 27 s (3×3×3 k-mesh, 5 steps) on 4 vCPUs (Intel Xeon).", "PBEsol single point with band energies, 5 runs (10 atoms, 3×3×3 k-mesh): from 7 s (bands at 15 k-points) to 21 s (bands at 22 k-points) on 4 vCPUs (Intel Xeon), summing to 69 s.", "PBEsol DFPT permittivity and Born charges with their ground state (10 atoms, 4×4×4 k-mesh, 4×4×4 k-mesh for the field's response in a reduced basis): 2.0 min on 4 vCPUs (Intel Xeon).", "phonopy, phonon spectrum and thermal properties from given force constants (10 atoms): 2 s on 4 vCPUs (AMD EPYC).", "phonopy, phonon dispersion from given force constants (10 atoms): 2 s on 4 vCPUs (AMD EPYC).", "Together these used 2.7 vCPU-hours."]}}